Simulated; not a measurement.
{"material": "amorphous Be₀.₅Ta₀.₅O₁.₅N₀.₁₇ on GaN", "family": "amorphous insulators on GaN and silicon carbide", "design": {"channel": "GaN", "host": "Be", "guest": "Ta", "share": 0.5, "nitrogen": 0.1}, "what": "one cell of amorphous Be₀.₅Ta₀.₅O₁.₅N₀.₁₇", "formula": "Be21Ta21N7O63", "method": "Quenched from the melt with the learned potential PET-MAD, which also gave the vibrations, and relaxed with its cell in r²SCAN (our DFT code). The gap with vibrations is from one snapshot, so its difference from the gap at rest is noisy. A gap is at Γ. It passes over one filled level for every 20 anions, and up to as many empty ones that are spread over fewer than ten atoms. The optical permittivity is from r²SCAN in VASP.", "check_against_measurements": {"summary": "Barriers for holes were compared with 18 photoemission values from three groups, mostly of simple oxides on GaN. A change of insulator within one group's values was 0.63 eV off, against 1.03 eV for predicting no change, but among the metal oxides alone it was hardly better than predicting no change. Barriers for electrons failed the same check (1.6 eV off, no better than no change), and oxynitrides, the interface's own dipole and the other properties are unchecked.", "properties": {"barrier for holes": {"bar": "missed, with an error in a change of 0.63 eV, where 0.5 was allowed and predicting no change gives 1.03", "least_change_taken_as_resolved": "0.65 eV"}}, "failed": {"barrier for electrons": "an error in a change of 1.63 eV, against a bar of 0.50 and 1.60 for predicting no change"}}, "known_limit": "Against 12 measured cases on GaN and SiC, ten of this method's conduction edges were within about 0.8 eV, as often high as low. MgO's was about 3 eV too low, and that of an oxide of Al and Ti 1.5 eV too high. So a change in the barrier for electrons between insulators was no better than predicting none.", "caveats": ["By our own rule, a cell is partly crystallised if its cations' strongest Bragg peak is over half a perfect crystal's. Glassy ones have 0.15 to 0.4 of it, and some lie between.", "The hybrid's gaps of these glasses can miss those of real films by about 2 eV either way. Silica's is 9.9 eV against a measured 8.9 (Afanas'ev and Stesmans, 2000), and MgO's barriers on GaN are 2.3 eV for holes and 0.1 for electrons, against a measured 1.2 and 2.8 (Supardan and colleagues, 2019)."], "quench_ps": 15.0, "partly_crystallised": false, "density_g_cm3": 6.154, "optical_permittivity_zz": 3.931, "gap_ev": {"r2scan": 3.407, "hse06": 4.338, "dielectric_dependent_pbe0": 5.138, "dielectric_dependent_pbe0_with_vibrations": 5.155}, "cations": {"Be": {"anions_around": 3.619, "median_bond_angstrom": 1.616}, "Ta": {"anions_around": 5.81, "median_bond_angstrom": 1.988}}, "largest_force_left_ev_angstrom": 0.026, "structure_from_learned_potential": {"lattice_angstrom": [[11.164, 0.0, 0.0], [0.0, 11.164, 0.0], [0.0, 0.0, 11.164]], "sites_fractional": [["O", 0.2699, 0.9255, 0.0135], ["O", 0.9518, 0.3892, 0.6901], ["O", 0.9347, 0.9239, 0.4493], ["O", 0.4491, 0.6812, 0.6146], ["Be", 0.8051, 0.4949, 0.0272], ["Be", 0.7786, 0.581, 0.4725], ["Be", 0.2173, 0.4117, 0.154], ["Ta", 0.0276, 0.6254, 0.0702], ["O", 0.0376, 0.6907, 0.2283], ["O", 0.8863, 0.5053, 0.1506], ["N", 0.6454, 0.2176, 0.6316], ["Ta", 0.3662, 0.2364, 0.1226], ["O", 0.6274, 0.163, 0.2366], ["O", 0.7981, 0.9481, 0.957], ["O", 0.1159, 0.0491, 0.5744], ["Ta", 0.0341, 0.2219, 0.7241], ["Be", 0.7886, 0.4681, 0.245], ["O", 0.1068, 0.2931, 0.5733], ["N", 0.0507, 0.3137, 0.8757], ["Be", 0.5347, 0.6375, 0.5167], ["O", 0.3267, 0.8755, 0.2514], ["Be", 0.3728, 0.9397, 0.1291], ["O", 0.8256, 0.4394, 0.504], ["Be", 0.9954, 0.4174, 0.1993], ["O", 0.2918, 0.636, 0.2905], ["O", 0.3635, 0.9355, 0.6426], ["Be", 0.0793, 0.2502, 0.2587], ["O", 0.0942, 0.5489, 0.9199], ["O", 0.4259, 0.602, 0.9766], ["O", 0.6669, 0.7403, 0.1156], ["O", 0.4633, 0.839, 0.0664], ["O", 0.1981, 0.151, 0.7514], ["O", 0.9385, 0.1201, 0.8354], ["Be", 0.8481, 0.0059, 0.8279], ["O", 0.3949, 0.4751, 0.3984], ["O", 0.2684, 0.7458, 0.8199], ["N", 0.0004, 0.7905, 0.9881], ["O", 0.7144, 0.4445, 0.7558], ["O", 0.0493, 0.5565, 0.5376], ["Ta", 0.4472, 0.3325, 0.4498], ["Ta", 0.663, 0.4045, 0.604], ["Ta", 0.5857, 0.1435, 0.7916], ["O", 0.2085, 0.7105, 0.0761], ["Ta", 0.3425, 0.7502, 0.9807], ["O", 0.108, 0.4863, 0.1451], ["N", 0.0926, 0.9215, 0.2235], ["O", 0.716, 0.7592, 0.8759], ["O", 0.6589, 0.9721, 0.1225], ["Ta", 0.8849, 0.7644, 0.855], ["O", 0.6621, 0.4842, 0.0007], ["Ta", 0.9464, 0.2184, 0.9932], ["Be", 0.4162, 0.5929, 0.3263], ["Ta", 0.5062, 0.4835, 0.0732], ["O", 0.0498, 0.1229, 0.3174], ["O", 0.6158, 0.2761, 0.8784], ["O", 0.9059, 0.168, 0.6127], ["O", 0.7358, 0.0558, 0.7577], ["Ta", 0.1892, 0.7619, 0.2798], ["Be", 0.679, 0.2515, 0.1336], ["O", 0.2824, 0.0185, 0.4348], ["Ta", 0.6472, 0.7045, 0.2758], ["Ta", 0.1011, 0.9224, 0.055], ["O", 0.7579, 0.1326, 0.406], ["Be", 0.3097, 0.1713, 0.836], ["O", 0.8436, 0.3809, 0.9399], ["O", 0.4968, 0.4067, 0.6088], ["O", 0.3234, 0.2061, 0.9665], ["Ta", 0.0872, 0.9813, 0.4167], ["O", 0.4101, 0.0744, 0.1582], ["N", 0.0281, 0.0736, 0.0493], ["O", 0.4926, 0.8029, 0.8507], ["Ta", 0.754, 0.099, 0.5823], ["Be", 0.787, 0.0346, 0.0703], ["O", 0.0236, 0.3726, 0.3394], ["O", 0.6169, 0.3311, 0.4276], ["Be", 0.8446, 0.8161, 0.4502], ["O", 0.5317, 0.3085, 0.0943], ["O", 0.5109, 0.6915, 0.3886], ["O", 0.8605, 0.6934, 0.5105], ["Be", 0.3808, 0.9558, 0.3537], ["Be", 0.9944, 0.0482, 0.2041], ["Ta", 0.7051, 0.0077, 0.2865], ["Be", 0.6922, 0.2575, 0.3323], ["Be", 0.4971, 0.1118, 0.2763], ["Be", 0.6996, 0.3905, 0.8846], ["O", 0.9097, 0.8933, 0.7591], ["O", 0.5226, 0.565, 0.2143], ["O", 0.7509, 0.5804, 0.3224], ["Ta", 0.9989, 0.4051, 0.5066], ["Be", 0.6029, 0.9089, 0.4516], ["O", 0.7393, 0.3445, 0.2293], ["O", 0.9912, 0.2867, 0.1431], ["Ta", 0.3952, 0.792, 0.7195], ["N", 0.7181, 0.839, 0.3619], ["N", 0.5276, 0.9875, 0.3563], ["O", 0.7806, 0.1784, 0.0447], ["O", 0.4154, 0.1377, 0.7485], ["Be", 0.9557, 0.644, 0.5977], ["O", 0.6662, 0.9512, 0.5626], ["O", 0.4267, 0.2357, 0.3082], ["O", 0.8809, 0.5944, 0.9573], ["O", 0.6517, 0.5715, 0.5381], ["Ta", 0.2845, 0.0859, 0.6], ["O", 0.3446, 0.4222, 0.1042], ["O", 0.856, 0.019, 0.2029], ["Ta", 0.6301, 0.8705, 0.979], ["Ta", 0.967, 0.4697, 0.8427], ["O", 0.2129, 0.2762, 0.1983], ["O", 0.1543, 0.817, 0.4341], ["O", 0.9406, 0.6378, 0.7405], ["O", 0.5679, 0.0126, 0.9064], ["O", 0.3422, 0.2275, 0.5384]]}, "structure_after_r2scan": {"lattice_angstrom": [[11.064, -0.096, 0.1], [-0.096, 11.158, -0.151], [0.1, -0.151, 11.141]], "sites_fractional": [["O", 0.274, 0.922, 0.0128], ["O", 0.9539, 0.3881, 0.6852], ["O", 0.9261, 0.9359, 0.4575], ["O", 0.4401, 0.6683, 0.617], ["Be", 0.8055, 0.4933, 0.028], ["Be", 0.7787, 0.5844, 0.4742], ["Be", 0.2164, 0.4109, 0.1486], ["Ta", 0.0241, 0.6251, 0.0702], ["O", 0.0297, 0.6903, 0.2307], ["O", 0.8867, 0.5043, 0.1493], ["N", 0.6521, 0.2192, 0.6344], ["Ta", 0.3684, 0.2347, 0.1248], ["O", 0.6271, 0.1617, 0.2367], ["O", 0.8026, 0.9426, 0.9512], ["O", 0.1145, 0.0615, 0.577], ["Ta", 0.04, 0.2229, 0.713], ["Be", 0.7911, 0.4671, 0.2481], ["O", 0.1149, 0.3029, 0.5668], ["N", 0.0501, 0.3158, 0.8692], ["Be", 0.5318, 0.6334, 0.5184], ["O", 0.3243, 0.8729, 0.25], ["Be", 0.373, 0.9371, 0.1289], ["O", 0.8285, 0.4451, 0.5048], ["Be", 0.9969, 0.4183, 0.1944], ["O", 0.2846, 0.6365, 0.302], ["O", 0.3522, 0.9259, 0.6383], ["Be", 0.0768, 0.2542, 0.2575], ["O", 0.0921, 0.5503, 0.9165], ["O", 0.4282, 0.6019, 0.9764], ["O", 0.6691, 0.7377, 0.1189], ["O", 0.4648, 0.8364, 0.066], ["O", 0.2052, 0.1571, 0.7507], ["O", 0.9481, 0.1156, 0.8295], ["Be", 0.8549, 0.0017, 0.8216], ["O", 0.3972, 0.4801, 0.409], ["O", 0.2614, 0.7366, 0.8223], ["N", 0.0004, 0.7891, 0.9914], ["O", 0.7201, 0.4467, 0.7597], ["O", 0.053, 0.5648, 0.5378], ["Ta", 0.4481, 0.3359, 0.4542], ["Ta", 0.6668, 0.4068, 0.6073], ["Ta", 0.5914, 0.1401, 0.7917], ["O", 0.2069, 0.7094, 0.0806], ["Ta", 0.3405, 0.746, 0.9784], ["O", 0.1101, 0.4884, 0.1396], ["N", 0.0904, 0.9247, 0.2258], ["O", 0.7098, 0.7528, 0.8753], ["O", 0.6601, 0.97, 0.1193], ["Ta", 0.8822, 0.7659, 0.8587], ["O", 0.6633, 0.4838, 0.0022], ["Ta", 0.9498, 0.2159, 0.9865], ["Be", 0.4114, 0.5965, 0.3346], ["Ta", 0.5052, 0.4851, 0.0734], ["O", 0.047, 0.1288, 0.3179], ["O", 0.6151, 0.2754, 0.8799], ["O", 0.9091, 0.1715, 0.6061], ["O", 0.7423, 0.0537, 0.7542], ["Ta", 0.1834, 0.7607, 0.2807], ["Be", 0.683, 0.2485, 0.1346], ["O", 0.2785, 0.0193, 0.4334], ["Ta", 0.6482, 0.7026, 0.2776], ["Ta", 0.1033, 0.9233, 0.0559], ["O", 0.7573, 0.134, 0.4047], ["Be", 0.3158, 0.1689, 0.8358], ["O", 0.8433, 0.378, 0.9407], ["O", 0.4993, 0.4053, 0.616], ["O", 0.3287, 0.1997, 0.9678], ["Ta", 0.0821, 0.9889, 0.4161], ["O", 0.4089, 0.0728, 0.1597], ["N", 0.0314, 0.0729, 0.0469], ["O", 0.485, 0.8054, 0.846], ["Ta", 0.7558, 0.0976, 0.579], ["Be", 0.7901, 0.0304, 0.0678], ["O", 0.023, 0.3788, 0.3348], ["O", 0.6188, 0.331, 0.4309], ["Be", 0.8416, 0.8208, 0.4541], ["O", 0.533, 0.3103, 0.1003], ["O", 0.51, 0.6956, 0.3949], ["O", 0.8609, 0.699, 0.5123], ["Be", 0.3781, 0.9542, 0.3526], ["Be", 0.9951, 0.0498, 0.2039], ["Ta", 0.7036, 0.0063, 0.2851], ["Be", 0.6937, 0.2555, 0.3336], ["Be", 0.4951, 0.1117, 0.277], ["Be", 0.7008, 0.3899, 0.8862], ["O", 0.9144, 0.8858, 0.755], ["O", 0.5168, 0.5663, 0.2175], ["O", 0.7514, 0.5806, 0.3246], ["Ta", 0.0037, 0.4121, 0.5048], ["Be", 0.5974, 0.908, 0.4501], ["O", 0.7441, 0.3415, 0.2319], ["O", 0.9936, 0.2861, 0.1383], ["Ta", 0.3857, 0.7854, 0.7166], ["N", 0.7179, 0.8419, 0.3628], ["N", 0.525, 0.9867, 0.3538], ["O", 0.7821, 0.1738, 0.0418], ["O", 0.4213, 0.1272, 0.748], ["Be", 0.9556, 0.6507, 0.5992], ["O", 0.6534, 0.9554, 0.564], ["O", 0.4252, 0.2367, 0.3117], ["O", 0.8777, 0.5951, 0.958], ["O", 0.651, 0.5723, 0.541], ["Ta", 0.2885, 0.0829, 0.6016], ["O", 0.3439, 0.4197, 0.0958], ["O", 0.8565, 0.019, 0.1997], ["Ta", 0.6263, 0.8687, 0.976], ["Ta", 0.9639, 0.4702, 0.8396], ["O", 0.2132, 0.2799, 0.2], ["O", 0.1419, 0.8238, 0.433], ["O", 0.9389, 0.6384, 0.7411], ["O", 0.5728, 0.0106, 0.9057], ["O", 0.3518, 0.2236, 0.5444]]}, "run_times": ["r²SCAN and HSE06 on the channel's crystal in our DFT code (4 atoms): 11 s on 16 vCPUs (Intel Xeon).", "melt, quench and vibrations of the glass with PET-MAD, 6 runs (112 atoms): 2,240 to 4,378 s each on 4 vCPUs (AMD EPYC).", "r²SCAN relaxation of the glass in our DFT code, 6 runs (112 atoms): 217 to 335 s each on 16 vCPUs (Intel Xeon).", "levels of the glass in our DFT code, once with HSE06 and twice with dielectric-dependent PBE0, 6 runs (112 atoms): 156 to 356 s each on 16 vCPUs (AMD EPYC, Intel Xeon).", "melt and quench of the insulator on the channel with PET-MAD, 10 runs (294 atoms): 914 to 3,107 s each on 16 vCPUs (AMD EPYC, Intel Xeon).", "r²SCAN relaxation of the stack in our DFT code, 10 runs (384 atoms): 375 to 1,155 s each on 16 vCPUs (AMD EPYC, Intel Xeon)."]}